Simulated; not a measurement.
{"formula": "Ca2CoRhO6", "space_group": "P-1", "property": "surface energy and work function", "of": {"face": "(0 1 -1)", "termination": "half a plane of Co, with O at 0.76 Å beneath it as cut"}, "method": {"name": "r²SCAN on a slab", "program": "dft"}, "notes": ["The cut leaves half of one plane on each side, and a face that ends in a whole plane can have very different values.", "The cut breaks 16.5 Ca–O (2.28 to 2.65 Å) and 12.4 Co–O (1.89 Å) bonds per nm², for the two new faces together.", "The slab is bare and stoichiometric. A learned potential (PET-OMat) chose its cut and starting positions, from which r²SCAN relaxed it.", "The remaining notes are on the crystal's structure and ground state.", "Without a U, r²SCAN can turn an insulating oxide or halide with moments into a metal.", "r²SCAN can give a metal moments that are too large, or that the real one lacks, and can choose the wrong order."], "caution": "Some of these results are doubtful; see the notes after them.", "values": {"surface_energy_J_per_m2": null, "work_function_eV": null}, "structure": {"cell": {"a": 5.244, "b": 5.387, "c": 5.281, "alpha": 120.89, "beta": 118.61, "gamma": 89.69}, "sites": [["Ca", "2i", 0.2574, 0.7618, 0.5134], ["Co", "1a", 0, 0, 0], ["Rh", "1e", 0.5, 0.5, 0], ["O", "2i", 0.1525, 0.6661, 0.9054], ["O", "2i", 0.3165, 0.2167, 0.0429], ["O", "2i", 0.2719, 0.1719, 0.488]], "relaxed_in": "r²SCAN", "starting_structure": "a calculated one from the Alexandria database", "slab": {"atoms": 60, "thickness_A": 13.2, "surface_cell": {"a": 5.26, "b": 9.23, "gamma": 88.2}}}, "ground_state": {"method": "r²SCAN", "program": "dft", "energy_above_hull_meV_per_atom": 89, "magnetic_order": "ferromagnetic"}, "notes_on_the_results": {"notes": ["More than 3.5 Å below the face, neighbouring atoms move 0.9 Å against each other as the slab relaxes, so it may no longer be a piece of this crystal. So its figures are unreliable, and none is given as a value.", "In r²SCAN+U (U = 2.3 eV on Co) the crystal is a metal. Here it's relaxed and cut without the U, which our slabs keep only for closed shells, or for magnets with a clear gap. The slab's d or f electrons may still have settled in other orbitals than the crystal's, which isn't checked directly.", "The remaining notes are on the crystal's structure and ground state.", "The ground state leaves out spin–orbit coupling, which is strong on Rh, and can change or remove the moments, and with them the order and any gap."], "on_the_method": {"known_error": "None applies, since it gives no value."}}, "run_times": {"this_property": ["The learned potential PET-OMat, first guess at the structure, which DFT may not use (10 atoms): 10 s on 4 vCPUs (Intel Xeon).", "The learned potential PET-OMat, screening and relaxations of candidate slabs, 4 runs (at most 96 atoms): from 2.0 min (1 face) to 11 min (13 faces) on 16 vCPUs (AMD EPYC), summing to 18 min.", "r²SCAN relaxation in a fixed cell, 4 runs (spin-polarised, cell with vacuum): from 3.2 min (30 atoms, 49 k-points, 10 steps) to 12 min (60 atoms, 28 k-points, 7 steps) on 16 vCPUs, summing to 26 min.", "r²SCAN single point, 8 runs (spin-polarised): from 51 s (10 atoms, 2,200 k-points) to 4.6 min (60 atoms, 66 k-points, cell with vacuum) on 16 vCPUs, summing to 21 min.", "Together these used 17 vCPU-hours.", "These runs were for 4 cuts of its faces together."]}}